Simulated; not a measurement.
{"material": "amorphous Zn₀.₈Zr₀.₂O₁.₂ on GaN", "family": "amorphous insulators on GaN and silicon carbide", "design": {"channel": "GaN", "host": "Zn", "guest": "Zr", "share": 0.2, "nitrogen": 0}, "what": "one cell of amorphous Zn₀.₈Zr₀.₂O₁.₂", "formula": "Zn48Zr12O72", "method": "Quenched from the melt with the learned potential PET-MAD, which also gave the vibrations, and relaxed with its cell in r²SCAN (our DFT code). The gap with vibrations is from one snapshot, so its difference from the gap at rest is noisy. A gap is at Γ. It passes over one filled level for every 20 anions, and up to as many empty ones that are spread over fewer than ten atoms. The optical permittivity is from r²SCAN in VASP.", "check_against_measurements": {"summary": "Barriers for holes were compared with 18 photoemission values from three groups, mostly of simple oxides on GaN. A change of insulator within one group's values was 0.63 eV off, against 1.03 eV for predicting no change, but among the metal oxides alone it was hardly better than predicting no change. Barriers for electrons failed the same check (1.6 eV off, no better than no change), and oxynitrides, the interface's own dipole and the other properties are unchecked.", "properties": {"barrier for holes": {"bar": "missed, with an error in a change of 0.63 eV, where 0.5 was allowed and predicting no change gives 1.03", "least_change_taken_as_resolved": "0.65 eV"}}, "failed": {"barrier for electrons": "an error in a change of 1.63 eV, against a bar of 0.50 and 1.60 for predicting no change"}}, "known_limit": "Against 12 measured cases on GaN and SiC, ten of this method's conduction edges were within about 0.8 eV, as often high as low. MgO's was about 3 eV too low, and that of an oxide of Al and Ti 1.5 eV too high. So a change in the barrier for electrons between insulators was no better than predicting none.", "caveats": ["By our own rule, a cell is partly crystallised if its cations' strongest Bragg peak is over half a perfect crystal's. Glassy ones have 0.15 to 0.4 of it, and some lie between.", "The hybrid's gaps of these glasses can miss those of real films by about 2 eV either way. Silica's is 9.9 eV against a measured 8.9 (Afanas'ev and Stesmans, 2000), and MgO's barriers on GaN are 2.3 eV for holes and 0.1 for electrons, against a measured 1.2 and 2.8 (Supardan and colleagues, 2019)."], "quench_ps": 15.3, "partly_crystallised": false, "density_g_cm3": 5.342, "optical_permittivity_zz": 3.999, "gap_ev": {"r2scan": 2.264, "hse06": 3.486, "dielectric_dependent_pbe0": 4.216, "dielectric_dependent_pbe0_with_vibrations": 3.994}, "cations": {"Zn": {"anions_around": 4.083, "median_bond_angstrom": 1.982}, "Zr": {"anions_around": 6.167, "median_bond_angstrom": 2.129}}, "largest_force_left_ev_angstrom": 0.044, "structure_from_learned_potential": {"lattice_angstrom": [[11.917, 0.0, 0.0], [0.0, 11.917, 0.0], [0.0, 0.0, 11.917]], "sites_fractional": [["Zn", 0.8581, 0.4993, 0.3172], ["O", 0.59, 0.0796, 0.216], ["Zn", 0.8013, 0.7787, 0.172], ["O", 0.2977, 0.7048, 0.1258], ["O", 0.6107, 0.3473, 0.0122], ["O", 0.5828, 0.0541, 0.7124], ["Zn", 0.1459, 0.6949, 0.0554], ["O", 0.6654, 0.8428, 0.6318], ["O", 0.6892, 0.7634, 0.3074], ["Zn", 0.9736, 0.9688, 0.8023], ["Zr", 0.7808, 0.8637, 0.4229], ["O", 0.2764, 0.9768, 0.0912], ["Zn", 0.6847, 0.1825, 0.7419], ["Zn", 0.4875, 0.7514, 0.885], ["Zn", 0.3664, 0.8479, 0.1149], ["Zn", 0.7583, 0.9724, 0.6677], ["Zn", 0.7907, 0.3701, 0.5779], ["O", 0.6515, 0.712, 0.8585], ["O", 0.8874, 0.9541, 0.5332], ["Zr", 0.1954, 0.0416, 0.7198], ["O", 0.6308, 0.383, 0.5586], ["Zn", 0.3572, 0.0176, 0.943], ["Zn", 0.3847, 0.275, 0.3451], ["Zn", 0.0438, 0.8952, 0.5366], ["Zn", 0.3363, 0.4802, 0.8882], ["O", 0.4632, 0.8845, 0.9739], ["O", 0.9152, 0.3651, 0.6848], ["Zn", 0.0069, 0.3727, 0.5386], ["O", 0.0851, 0.9114, 0.3717], ["O", 0.8672, 0.1113, 0.3057], ["O", 0.8358, 0.7088, 0.0202], ["Zn", 0.2436, 0.9335, 0.4158], ["O", 0.1422, 0.6117, 0.296], ["O", 0.0262, 0.1137, 0.7255], ["Zr", 0.5038, 0.0226, 0.3519], ["O", 0.8118, 0.9449, 0.82], ["O", 0.8031, 0.7107, 0.4982], ["O", 0.782, 0.1316, 0.6185], ["O", 0.1498, 0.3514, 0.1147], ["Zn", 0.1998, 0.6743, 0.529], ["Zn", 0.6914, 0.6306, 0.998], ["Zn", 0.1339, 0.5347, 0.7193], ["Zr", 0.6234, 0.325, 0.3969], ["O", 0.0925, 0.0843, 0.1645], ["O", 0.7798, 0.5822, 0.6846], ["Zr", 0.0352, 0.7486, 0.3004], ["Zn", 0.8253, 0.0718, 0.9404], ["Zn", 0.7622, 0.1548, 0.1867], ["O", 0.9956, 0.6287, 0.7335], ["O", 0.0649, 0.5575, 0.0651], ["O", 0.3844, 0.6259, 0.9064], ["O", 0.2239, 0.6743, 0.6935], ["O", 0.2026, 0.0251, 0.8904], ["O", 0.1268, 0.802, 0.9349], ["Zr", 0.6384, 0.6742, 0.6804], ["Zn", 0.463, 0.5384, 0.4368], ["Zn", 0.4083, 0.6029, 0.0667], ["O", 0.5207, 0.1861, 0.4113], ["O", 0.7089, 0.0992, 0.0415], ["O", 0.8831, 0.4846, 0.4876], ["O", 0.9725, 0.0094, 0.9648], ["Zr", 0.1138, 0.946, 0.0283], ["O", 0.9069, 0.6444, 0.2468], ["Zn", 0.0972, 0.4735, 0.2131], ["O", 0.4915, 0.8942, 0.2132], ["Zn", 0.7712, 0.8232, 0.9191], ["Zn", 0.2904, 0.6713, 0.2886], ["Zn", 0.0449, 0.2216, 0.0829], ["O", 0.1031, 0.5002, 0.5617], ["Zn", 0.4994, 0.2673, 0.9259], ["Zr", 0.7867, 0.3358, 0.9961], ["O", 0.0381, 0.7252, 0.4903], ["O", 0.2588, 0.2981, 0.4379], ["Zn", 0.9562, 0.2496, 0.7978], ["O", 0.54, 0.2672, 0.7656], ["O", 0.7978, 0.2226, 0.8569], ["O", 0.0202, 0.221, 0.4849], ["O", 0.1836, 0.0274, 0.5449], ["O", 0.27, 0.1994, 0.7152], ["O", 0.3649, 0.9935, 0.7242], ["O", 0.184, 0.4477, 0.8377], ["O", 0.5646, 0.6526, 0.5167], ["Zn", 0.8876, 0.5073, 0.7835], ["O", 0.0799, 0.822, 0.1546], ["Zn", 0.9927, 0.0093, 0.2776], ["Zn", 0.7657, 0.116, 0.4495], ["Zn", 0.554, 0.7427, 0.2231], ["Zn", 0.2412, 0.4356, 0.5045], ["O", 0.691, 0.4912, 0.3215], ["O", 0.9002, 0.4425, 0.9255], ["O", 0.4287, 0.4518, 0.1198], ["O", 0.6689, 0.9905, 0.4194], ["O", 0.4812, 0.1153, 0.9923], ["Zn", 0.3075, 0.3445, 0.096], ["Zn", 0.2578, 0.0952, 0.2027], ["O", 0.7533, 0.4903, 0.0851], ["Zn", 0.116, 0.7552, 0.784], ["O", 0.333, 0.0434, 0.3395], ["O", 0.484, 0.412, 0.342], ["Zn", 0.9319, 0.2577, 0.3378], ["O", 0.0812, 0.8939, 0.7026], ["O", 0.6984, 0.8662, 0.0663], ["O", 0.337, 0.5565, 0.5361], ["Zn", 0.9431, 0.1173, 0.5857], ["Zn", 0.2115, 0.2764, 0.8453], ["O", 0.3477, 0.3256, 0.9312], ["O", 0.5708, 0.628, 0.1075], ["Zn", 0.5197, 0.2092, 0.1397], ["O", 0.4485, 0.6582, 0.318], ["O", 0.4719, 0.7682, 0.7172], ["Zn", 0.3775, 0.628, 0.6971], ["O", 0.8866, 0.868, 0.2908], ["O", 0.645, 0.2936, 0.2211], ["Zr", 0.5043, 0.92, 0.6516], ["Zn", 0.0757, 0.426, 0.9671], ["Zr", 0.5939, 0.454, 0.1633], ["Zn", 0.906, 0.5764, 0.0806], ["Zr", 0.9266, 0.621, 0.5723], ["O", 0.2805, 0.7752, 0.4288], ["Zr", 0.5829, 0.9815, 0.0721], ["O", 0.9761, 0.3976, 0.2866], ["Zn", 0.4306, 0.1514, 0.726], ["O", 0.0656, 0.2633, 0.9185], ["O", 0.7849, 0.2777, 0.4294], ["Zn", 0.4447, 0.7568, 0.4521], ["Zn", 0.6836, 0.6292, 0.4052], ["O", 0.5199, 0.5519, 0.7237], ["O", 0.4663, 0.914, 0.488], ["O", 0.8802, 0.2515, 0.0999], ["Zn", 0.5493, 0.4056, 0.6923], ["O", 0.3645, 0.2232, 0.1918], ["Zn", 0.1796, 0.1744, 0.4884]]}, "structure_after_r2scan": {"lattice_angstrom": [[11.947, -0.217, -0.025], [-0.217, 11.929, 0.024], [-0.025, 0.024, 11.748]], "sites_fractional": [["Zn", 0.8592, 0.4991, 0.3194], ["O", 0.5933, 0.0837, 0.2121], ["Zn", 0.7989, 0.7796, 0.1777], ["O", 0.2931, 0.7059, 0.1269], ["O", 0.5977, 0.3378, 0.0132], ["O", 0.6094, 0.0415, 0.7264], ["Zn", 0.1403, 0.6957, 0.0572], ["O", 0.667, 0.8496, 0.616], ["O", 0.6852, 0.7648, 0.3132], ["Zn", 0.9781, 0.9655, 0.805], ["Zr", 0.7699, 0.8622, 0.4384], ["O", 0.277, 0.9751, 0.0901], ["Zn", 0.6829, 0.1865, 0.7453], ["Zn", 0.4901, 0.7504, 0.8836], ["Zn", 0.366, 0.849, 0.1136], ["Zn", 0.7592, 0.982, 0.6716], ["Zn", 0.8066, 0.3423, 0.5798], ["O", 0.6519, 0.7201, 0.8571], ["O", 0.885, 0.9609, 0.5393], ["Zr", 0.1918, 0.0453, 0.7152], ["O", 0.6472, 0.3767, 0.5582], ["Zn", 0.3591, 0.0164, 0.9402], ["Zn", 0.3908, 0.2717, 0.3406], ["Zn", 0.0372, 0.8932, 0.538], ["Zn", 0.3362, 0.4766, 0.8901], ["O", 0.4644, 0.8839, 0.9717], ["O", 0.9218, 0.3722, 0.6913], ["Zn", 0.0153, 0.3893, 0.483], ["O", 0.0867, 0.9067, 0.3752], ["O", 0.8704, 0.1011, 0.3038], ["O", 0.8299, 0.7101, 0.0246], ["Zn", 0.2459, 0.9286, 0.422], ["O", 0.1362, 0.6148, 0.3023], ["O", 0.0274, 0.1136, 0.7275], ["Zr", 0.505, 0.023, 0.3509], ["O", 0.8179, 0.9454, 0.8209], ["O", 0.79, 0.7065, 0.5164], ["O", 0.7889, 0.1531, 0.6155], ["O", 0.1487, 0.3519, 0.1211], ["Zn", 0.1879, 0.6626, 0.5278], ["Zn", 0.6864, 0.6276, 0.9919], ["Zn", 0.1289, 0.526, 0.718], ["Zr", 0.632, 0.3268, 0.3936], ["O", 0.0949, 0.0815, 0.1672], ["O", 0.7773, 0.5835, 0.7022], ["Zr", 0.0281, 0.7471, 0.3055], ["Zn", 0.8288, 0.0707, 0.9396], ["Zn", 0.7589, 0.1436, 0.1936], ["O", 0.9977, 0.622, 0.7401], ["O", 0.0587, 0.5567, 0.068], ["O", 0.3832, 0.625, 0.9043], ["O", 0.2251, 0.6688, 0.6928], ["O", 0.2065, 0.0228, 0.8858], ["O", 0.1243, 0.8017, 0.934], ["Zr", 0.6443, 0.6802, 0.6749], ["Zn", 0.4631, 0.5355, 0.4299], ["Zn", 0.4043, 0.6084, 0.0693], ["O", 0.5231, 0.1874, 0.4089], ["O", 0.7131, 0.113, 0.0369], ["O", 0.8792, 0.4853, 0.4908], ["O", 0.9751, 0.0105, 0.9687], ["Zr", 0.1142, 0.9439, 0.0294], ["O", 0.9001, 0.6419, 0.2455], ["Zn", 0.0996, 0.4769, 0.2143], ["O", 0.4946, 0.896, 0.2103], ["Zn", 0.7728, 0.8258, 0.9231], ["Zn", 0.2847, 0.6771, 0.2929], ["Zn", 0.0444, 0.2162, 0.0859], ["O", 0.1161, 0.4988, 0.5538], ["Zn", 0.4922, 0.2632, 0.9124], ["Zr", 0.7765, 0.3238, 0.0115], ["O", 0.026, 0.7224, 0.4966], ["O", 0.2699, 0.2945, 0.4381], ["Zn", 0.9546, 0.2526, 0.7972], ["O", 0.5354, 0.268, 0.7496], ["O", 0.797, 0.2274, 0.861], ["O", 0.023, 0.2247, 0.4754], ["O", 0.1847, 0.0285, 0.5416], ["O", 0.2513, 0.2125, 0.7011], ["O", 0.3717, 0.0186, 0.7103], ["O", 0.18, 0.4474, 0.8436], ["O", 0.5635, 0.6514, 0.5154], ["Zn", 0.8823, 0.4981, 0.7949], ["O", 0.0756, 0.8215, 0.1571], ["Zn", 0.9929, 0.0012, 0.2811], ["Zn", 0.7734, 0.1157, 0.4476], ["Zn", 0.5508, 0.7441, 0.2254], ["Zn", 0.2531, 0.4251, 0.5162], ["O", 0.6937, 0.4924, 0.3191], ["O", 0.896, 0.4348, 0.9409], ["O", 0.4215, 0.4544, 0.1117], ["O", 0.6694, 0.9928, 0.4181], ["O", 0.4856, 0.1125, 0.9851], ["Zn", 0.3043, 0.339, 0.0936], ["Zn", 0.2594, 0.0922, 0.2038], ["O", 0.7404, 0.489, 0.0766], ["Zn", 0.1197, 0.7505, 0.7815], ["O", 0.336, 0.038, 0.3387], ["O", 0.4919, 0.4117, 0.3326], ["Zn", 0.9312, 0.2531, 0.313], ["O", 0.082, 0.8931, 0.7032], ["O", 0.708, 0.8805, 0.0694], ["O", 0.3518, 0.5455, 0.5449], ["Zn", 0.9489, 0.1257, 0.5842], ["Zn", 0.2006, 0.2783, 0.8418], ["O", 0.3429, 0.3194, 0.9242], ["O", 0.5694, 0.6301, 0.1089], ["Zn", 0.5243, 0.211, 0.1293], ["O", 0.4413, 0.6601, 0.3196], ["O", 0.4748, 0.7736, 0.714], ["Zn", 0.3801, 0.6266, 0.6969], ["O", 0.8843, 0.8607, 0.306], ["O", 0.6532, 0.2989, 0.2148], ["Zr", 0.5075, 0.9283, 0.6554], ["Zn", 0.07, 0.423, 0.9722], ["Zr", 0.5854, 0.4543, 0.1611], ["Zn", 0.8989, 0.5743, 0.0737], ["Zr", 0.915, 0.617, 0.5849], ["O", 0.2788, 0.7706, 0.4399], ["Zr", 0.5857, 0.9837, 0.0678], ["O", 0.9878, 0.403, 0.3108], ["Zn", 0.4086, 0.1786, 0.7065], ["O", 0.0609, 0.2589, 0.9233], ["O", 0.7909, 0.2764, 0.414], ["Zn", 0.4428, 0.7542, 0.4609], ["Zn", 0.6828, 0.6263, 0.4047], ["O", 0.526, 0.5559, 0.7276], ["O", 0.4679, 0.9146, 0.4892], ["O", 0.8843, 0.2592, 0.1218], ["Zn", 0.5591, 0.4157, 0.6814], ["O", 0.3695, 0.2201, 0.1854], ["Zn", 0.1765, 0.1766, 0.4861]]}, "run_times": ["r²SCAN and HSE06 on the channel's crystal in our DFT code (4 atoms): 11 s on 16 vCPUs (Intel Xeon).", "melt, quench and vibrations of the glass with PET-MAD, 6 runs (132 atoms): 3,112 to 4,442 s each on 4 vCPUs (AMD EPYC).", "r²SCAN relaxation of the glass in our DFT code, 6 runs (132 atoms): 168 to 598 s each on 16 vCPUs (AMD EPYC).", "levels of the glass in our DFT code, once with HSE06 and twice with dielectric-dependent PBE0, 6 runs (132 atoms): 470 to 1,193 s each on 16 vCPUs (AMD EPYC, Intel Xeon).", "melt and quench of the insulator on the channel with PET-MAD, 10 runs (309 atoms): 808 to 10,649 s each on 16 vCPUs (AMD EPYC, Intel Xeon).", "r²SCAN relaxation of the stack in our DFT code, 10 runs (399 atoms): 396 to 1,175 s each on 16 vCPUs (AMD EPYC, Intel Xeon)."]}